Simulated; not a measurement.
{"formula": "GeSi2S6", "space_group": "C2/c", "property": "orbital make-up of the electronic states", "method": {"name": "r²SCAN, with Löwdin's projections of the states", "program": "our DFT code", "known_error": "In our tests on 61 crystals, our DFT code and VASP agreed within 0.05 eV on a centre and 1 point on a share nine times in ten, but another choice of orbitals often changes a share by 10 to 60% of itself, and typically moves a centre by 0.1 eV, or by 0.3 for an early metal's d and 0.7 for a metal's p."}, "notes": ["Our DFT code projects the states on free atoms' orbitals, made orthogonal by Löwdin's method, and our own script averages over energy, so counts and shares are approximate.", "A shell's centre is the mean energy of the middle 80% of its filled states, over all its element's atoms, and its marks are the means around their 10% and 90% points. Its count includes its share of the bonds, so a formally empty shell has one too.", "Energies are from the valence-band top, and states are counted down to −17 eV. A shell may have gaps between its marks, so its centre is a mean and needn't be a level. Weight in a distant band can pull a mark far out, and the centre too.", "The shares of the highest filled and the lowest empty state are means over any states that are degenerate with them. Those within 0.3 eV can differ, since a flatter band nearby can outweigh that state.", "The rest of the states lies in shells that aren't named, such as most elements' outer s, or in no orbital, as between the atoms.", "The remaining notes are on the crystal's structure and ground state.", "The gap in r²SCAN is typically 20 to 30% too narrow, by our tests."], "values": {"filled_shells": {"Ge 4s": {"electrons_per_atom": 1.2, "centre_eV": -10.14, "lower_mark_eV": -14.5, "upper_mark_eV": -5.7}, "Ge 4p": {"electrons_per_atom": 2.1, "centre_eV": null, "lower_mark_eV": null, "upper_mark_eV": -2.4}, "Si 3p": {"electrons_per_atom": 2.2, "centre_eV": null, "lower_mark_eV": null, "upper_mark_eV": -2.6}, "S 3p": {"electrons_per_atom": 4.5, "centre_eV": -2.59, "lower_mark_eV": -6.3, "upper_mark_eV": -0.7}}, "shares_within_0.3_eV_of_the_valence_band_top_percent": {"S 3p": 96, "Si 3p": 1, "the rest": 2}, "shares_within_0.3_eV_of_the_conduction_band_bottom_percent": {"S 3p": 42, "Ge 4s": 25, "Si 3p": 16, "Ge 4p": 1, "the rest": 16}, "shares_of_the_highest_filled_state_percent": {"S 3p": 98, "Si 3p": 1, "the rest": 2}, "shares_of_the_lowest_empty_state_percent": {"S 3p": 36, "Ge 4s": 22, "Si 3p": 18, "Ge 4p": 3, "the rest": 21}}, "structure": {"cell": {"a": 12.438, "b": 12.749, "c": 5.824, "beta": 116.71}, "sites": [["Ge", "4e", 0, 0.2118, 0.25], ["Si", "8f", 0.2203, 0.4191, 0.3531], ["S", "8f", 0.0993, 0.1031, 0.5835], ["S", "8f", 0.1194, 0.2913, 0.1137], ["S", "8f", 0.1698, 0.4324, 0.6561]], "relaxed_in": "r²SCAN", "starting_structure": "a calculated one from the Alexandria database"}, "ground_state": {"method": "r²SCAN", "program": "our DFT code", "energy_above_hull_meV_per_atom": 64, "magnetic_order": "none"}, "notes_on_the_results": {"notes": ["Part of Ge 4p lies far down, among the s bands, which pull its lower mark down to −13.1 eV, and can pull its centre too, which comes out at −6.26 eV, so neither is given as a value.", "Part of Si 3p lies far down, among the s bands, which pull its lower mark down to −13.3 eV, and can pull its centre too, which comes out at −6.82 eV, so neither is given as a value."]}, "run_times": {"this_property": ["Our DFT code, r²SCAN single point with density of states (18 atoms, 45 k-points, 539-point k-mesh for the density of states): 26 s on 16 vCPUs (AMD EPYC)."]}}